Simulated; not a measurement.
{"material": "amorphous Si₅₄B₄₀Li₆ oxide", "nominal_atomic_percent": {"B": 14.76, "Li": 2.21, "O": 63.1, "Si": 19.93}, "how_its_cells_were_made": "The learned potential PET-MAD-S 1.6 cooled 6 melts of about 100 atoms (starting temperature 4100 to 4500 K) at 110 to 120 K/ps, with its pressure corrected to DFT's, to 45% of their starting temperature, and then to 300 K in a few ps. VASP, in r²SCAN+rVV10 without spin, then relaxed each glass's atoms and volume at 0 K. Springs kept the hot anions from pairing. So fast a quench leaves more disorder than a real glass has, and the composition may really crystallise or unmix.", "cell": "Number 5 of 6. One cell's values scatter about the glass's.", "atoms_in_the_cell": {"B": 14, "Li": 2, "O": 62, "Si": 20}, "structure": {"method": "A learned potential's quench, last relaxed in r²SCAN+rVV10 by our DFT code.", "cubic_cell_side_angstrom": 10.916, "positions_angstrom": {"B": [[7.13, 0.22, 7.95], [8.67, 1.17, 3.14], [2.93, 9.19, 7.7], [6.66, 7.1, 6.85], [6.46, 4.8, 6.93], [4.36, 7.0, 7.91], [9.03, 2.61, 10.73], [1.86, 7.89, 0.79], [7.93, 9.62, 9.9], [9.65, 5.07, 10.16], [7.24, 1.4, 0.96], [2.38, 10.31, 3.98], [0.29, 4.31, 8.21], [4.61, 5.69, 3.05]], "Li": [[3.3, 7.38, 10.06], [0.13, 7.04, 9.47]], "O": [[3.74, 10.23, 7.32], [1.0, 8.4, 1.73], [6.39, 1.38, 7.88], [6.7, 5.89, 6.16], [9.64, 6.8, 3.88], [6.68, 4.91, 8.29], [5.16, 3.95, 10.19], [10.16, 6.58, 6.43], [7.83, 7.75, 7.1], [6.02, 3.64, 6.39], [7.74, 2.2, 10.89], [6.79, 5.87, 10.72], [9.52, 8.89, 5.42], [0.37, 10.46, 9.63], [6.4, 1.3, 5.25], [10.52, 0.38, 7.29], [5.71, 6.47, 3.05], [1.28, 5.0, 7.6], [2.19, 3.92, 3.03], [2.76, 3.87, 0.28], [1.94, 1.32, 7.33], [4.2, 1.79, 6.46], [3.78, 5.94, 7.1], [8.5, 0.25, 4.17], [10.06, 8.73, 8.03], [7.73, 7.44, 1.58], [5.96, 1.0, 0.92], [3.34, 8.02, 8.22], [3.87, 1.7, 10.22], [9.71, 9.21, 2.81], [9.41, 2.31, 3.39], [3.79, 2.11, 1.9], [2.71, 0.15, 5.06], [3.35, 9.6, 3.33], [8.71, 2.17, 5.93], [7.61, 8.3, 10.02], [3.79, 10.54, 0.92], [7.84, 10.71, 6.83], [0.06, 10.86, 1.27], [5.52, 7.61, 7.34], [3.62, 5.9, 3.97], [1.08, 10.29, 3.6], [4.67, 6.4, 9.26], [9.23, 3.96, 10.78], [10.89, 3.0, 7.98], [3.25, 8.02, 1.1], [3.23, 3.65, 8.45], [8.93, 10.15, 10.67], [1.52, 7.31, 10.58], [7.43, 8.32, 3.91], [9.75, 4.41, 4.97], [10.48, 5.1, 9.08], [7.19, 10.44, 9.1], [1.56, 9.39, 7.53], [5.54, 8.88, 2.06], [10.05, 1.72, 10.55], [8.06, 0.95, 1.96], [4.51, 4.68, 2.12], [2.75, 4.06, 5.7], [1.05, 5.76, 4.6], [9.33, 6.35, 10.59], [0.29, 2.24, 5.46]], "Si": [[7.87, 7.01, 0.05], [0.19, 10.0, 8.1], [3.98, 9.25, 1.88], [5.76, 2.07, 6.53], [5.81, 5.29, 9.59], [0.43, 1.76, 7.01], [3.27, 3.65, 1.83], [9.79, 2.81, 4.9], [10.28, 0.13, 10.76], [7.9, 0.8, 5.56], [0.26, 9.67, 2.35], [3.15, 0.61, 6.53], [4.37, 1.12, 0.74], [2.39, 4.89, 4.34], [9.37, 7.98, 6.75], [10.4, 5.88, 4.97], [3.7, 3.3, 9.96], [6.56, 7.77, 2.66], [2.83, 4.67, 7.22], [9.05, 8.32, 3.97]]}}, "density": {"method": "The volume that VASP's r²SCAN+rVV10 gave after the learned potential's quench.", "known_error": "It was 4% from the measured density (root mean square) in 45 oxide glasses and dense films.", "g_per_cm3": 2.19}, "thermal_conductivity": {"method": "Calculated by the harmonic theory of Allen and Feldman, in r²SCAN+rVV10 without spin, by our plane-wave PAW DFT code. That relaxed the cell's atoms again at its volume, to 0.003 eV/Å, and found its force constants by perturbation theory, at 500 eV and Γ. They were interpolated to 4×4×4 wavevectors, with the long-ranged forces of the Born charges. A mode's diffusivity sums its couplings to the others by the heat flux, and we gave that sum's delta function a Gaussian's standard deviation of 1.7 meV, which is four spacings of the lower half of the modes. The modes have Bose–Einstein statistics, and the structure is frozen at every temperature. Anharmonicity, the long free paths of sound waves, any electrons' heat and a film's interfaces are left out.", "known_error": "It usually reads low, and it failed its check on films. For about 55 bulk oxide glasses at room temperature, it gave a median 0.8 of the measured value, and 0.65 to 1.1 for eight in ten. About a quarter of those were measured as diffusivities, which we multiplied by our own heat capacities. For 19 oxide and nitride films the median was 0.8 too, but that range was 0.5 to 1.6, and it predicted the changes between one laboratory's films no better than assuming none. In–Zn and In–Ga–Zn oxides read 0.45 to 0.75, and no oxide of Hf or Zr could be checked. Other temperatures are nearly unchecked, and the cold values can be much lower still, as Si₃N₄'s was at 100 K.", "at_300_k_w_per_m_k": 0.78, "along_x_y_and_z_at_300_k_w_per_m_k": [0.795, 0.845, 0.701], "by_temperature_w_per_m_k": {"100 K": 0.383, "150 K": 0.525, "200 K": 0.633, "250 K": 0.715, "300 K": 0.78, "400 K": 0.875, "500 K": 0.938, "600 K": 0.981}}, "dielectric_response": {"method": "Perturbation theory in r²SCAN+rVV10 by our DFT code, on a shifted 2×2×2 mesh, with the ions' part from the harmonic modes at Γ. One soft mode can dominate that part in a cell.", "known_error": "These weren't themselves checked against measurements. In 356 oxide cells both constants were a median 2% above those of a method in VASP, whose static constant erred by about 25% against measured oxides. That one was 1.6 to 1.8 times too high for five of nine films with much La or Zr, and only 0.4 to 0.6 of the four highest measured constants, those of Nb₂O₅, SrTa₂O₆, LaLuO₃ and a bismuth borate.", "electronic_dielectric_constant": 2.22, "static_dielectric_constant": 3.99, "mean_born_charges_e": {"B": 2.3, "Li": 1.05, "O": -1.6, "Si": 3.23}}, "run_times": ["r²SCAN+rVV10 relaxation, perturbation theory with a field and Allen–Feldman sums in our DFT code (98 atoms): 333 s on 16 vCPUs (AMD EPYC)."]}